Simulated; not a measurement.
{"formula": "CuCdBr4", "space_group": "P2_1/c", "property": "orbital make-up of the electronic states", "method": {"name": "r²SCAN+U+rVV10 (U = 3 eV on Cu), with Löwdin's projections of the states", "program": "our DFT code", "known_error": "In our tests on eleven compounds of Cr to Ni, VASP's U, which acts on other orbitals than our DFT code's, gave the d states 1 to 9 points more of the valence edge, in one made the lowest empty state another band's, and moved the d states' centre up by up to 0.4 eV and the anion's p down by up to 0.6 in the five where those were compared, while another choice of orbitals often changes a share by 10 to 60% of itself."}, "notes": ["Our DFT code projects the states on free atoms' orbitals, made orthogonal by Löwdin's method, and our own script averages over energy, so counts and shares are approximate.", "A shell's centre is the mean energy of the middle 80% of its filled states, over all its element's atoms, and its marks are the means around their 10% and 90% points. Its count includes its share of the bonds, so a formally empty shell has one too.", "In our tests against measurement (in arXiv:1505.05245 and arXiv:2007.11150), r²SCAN put the d states of Zn and Cd 1.6 to 3.2 eV too high.", "Energies are from the valence-band top, and states are counted down to −12 eV, or −17 for Cd 4d and Br 4p. A shell may have gaps between its marks, so its centre is a mean and needn't be a level. Weight in a distant band can pull a mark far out, and the centre too.", "The U lowers the filled states of the shell that it acts on and raises the empty ones, so these figures depend on its size.", "The shares of the highest filled and the lowest empty state are means over any states that are degenerate with them. Those within 0.3 eV can differ, since a flatter band nearby can outweigh that state.", "The rest of the states lies in shells that aren't named, such as most elements' outer s, or in no orbital, as between the atoms. Most metals' empty p shells aren't projected on, so their neighbours' counts and shares take in part of that weight.", "These states are calculated without spin–orbit coupling, which would split Br 4p.", "The remaining notes are on the crystal's structure and ground state.", "In our tests on five chlorides and bromides, the gap in r²SCAN with a U was up to 1.5 eV too narrow.", "r²SCAN+U+rVV10 can choose the wrong magnetic order, or give one to a crystal that really has none."], "caution": "The crystal's structure or ground state is in some doubt; see the notes after the results.", "structure": {"cell": {"a": 6.571, "b": 3.952, "c": 13.692, "beta": 116.59}, "sites": [["Cu", "2a", 0, 0, 0], ["Cd", "2d", 0.5, 0, 0.5], ["Br", "4e", 0.1889, -0.0012, 0.879], ["Br", "4e", 0.2787, 0.5951, 0.1247]], "relaxed_in": "r²SCAN+U+rVV10 (U = 3 eV on Cu)", "starting_structure": "a calculated one from the Alexandria database"}, "values": {"filled_shells": {"Cu 3d": {"electrons_per_atom": 9.5, "centre_eV": -3.32, "lower_mark_eV": -4.6, "upper_mark_eV": -1.9}, "Cd 4d": {"electrons_per_atom": 10.0, "centre_eV": -7.4, "lower_mark_eV": -7.5, "upper_mark_eV": -7.2}, "Br 4p": {"electrons_per_atom": 5.5, "centre_eV": -1.9, "lower_mark_eV": -4.0, "upper_mark_eV": -0.4}}, "shares_within_0.3_eV_of_the_valence_band_top_percent": {"Br 4p": 88, "Cu 3d": 10, "Cd 4d": 1, "the rest": 1}, "shares_within_0.3_eV_of_the_conduction_band_bottom_percent": {"Br 4p": 54, "Cu 3d": 44, "the rest": 2}, "shares_of_the_highest_filled_state_percent": {"Br 4p": 89, "Cu 3d": 9, "Cd 4d": 1, "the rest": 1}, "shares_of_the_lowest_empty_state_percent": {"Br 4p": 52, "Cu 3d": 46, "the rest": 2}}, "ground_state": {"method": "r²SCAN+U+rVV10", "program": "our DFT code", "energy_above_hull_meV_per_atom": 28, "magnetic_order": "antiferromagnetic"}, "notes_on_the_results": {"notes": ["The remaining notes are on the crystal's structure and ground state.", "The electrons with a U may settle in several states, and this is the lowest that a search found in this cell."]}, "run_times": {"this_property": ["Our DFT code, r²SCAN+U+rVV10 single point with density of states (24 atoms, 72 k-points, 350-point k-mesh for the density of states, spin-polarised): 70 s on 16 vCPUs (AMD EPYC)."]}}